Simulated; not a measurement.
{"formula": "Sn2VI6", "space_group": "C2/m", "property": "magnetic ground state among collinear orders", "method": {"name": "r²SCAN+U+rVV10 (U = 1 eV on V)", "program": "dft", "known_error": "On oxides and halides with a U in our tests, it told rightly whether a magnet has a net moment or is an antiferromagnet in 158 of 184, missed measured ordered moments by 0.3 μB on average, and gave an order to 10 of 11 that really have none. Its competing phases and elements may have used any of our builds. Put on one zero, their energies agreed within 0.13 meV per atom in nine of ten, but about one magnetic run in fifty ended in another state."}, "notes": ["The moments are spins alone, and a site's is that within a sphere whose radius is about 0.4 of its atom's shortest bond.", "The values with spin–orbit coupling rest on a further run, with no atom moved and the spins started along c. All the others leave it out.", "In our tests on five chlorides and bromides, the gap in r²SCAN with a U was up to 1.5 eV too narrow.", "With spin–orbit coupling a gap in r²SCAN+U+rVV10 is usually too narrow, so it needn't be nearer the real one than the gap without."], "caution": "Some of these results are doubtful; see the notes after them.", "structure": {"cell": {"a": 16.088, "b": 4.306, "c": 10.285, "beta": 103.96}, "sites": [["Sn", "4i", 0.3349, 0, 0.6676], ["V", "2a", 0, 0, 0], ["I", "4i", 0.017, 0, 0.2859], ["I", "4i", 0.3106, 0, 0.3463], ["I", "4i", 0.3748, 0, 0.9799]], "relaxed_in": "r²SCAN+U+rVV10 (U = 1 eV on V)", "starting_structure": "a calculated one from the Alexandria database"}, "values": {"magnetic_order": "ferromagnetic", "kind_of_order_is_decided_in_this_method": false, "net_moment_μB_per_formula_unit": 3.0, "magnetisation_T": 0.1, "site_moments_μB": {"V": 2.71}, "with_spin_orbit": {"sizes_of_spin_moments_μB": {"V": 2.71}, "net_spin_moment_μB_per_formula_unit": 3.0}, "without_it_on_the_same_k_points": {"sizes_of_spin_moments_μB": {"V": 2.71}, "net_spin_moment_μB_per_formula_unit": 3.0}, "list_of_orders": [{"order": "spins opposed in none of the V–V pairs at 4.31 Å, none at 8.33 Å and all at 10.28 Å", "energy_meV_per_magnetic_atom": -0.1}, {"order": "spins opposed in none of the V–V pairs at 4.31 Å, all at 8.33 Å and all at 10.28 Å", "energy_meV_per_magnetic_atom": -0.1}, {"order": "spins opposed in none of the V–V pairs at 4.31 Å, all at 8.33 Å and half at 10.28 Å", "energy_meV_per_magnetic_atom": -0.1}, {"order": "spins opposed in none of the V–V pairs at 4.31 Å, none at 8.33 Å and half at 10.28 Å", "energy_meV_per_magnetic_atom": -0.1}, {"order": "parallel spins", "energy_meV_per_magnetic_atom": 0}, {"order": "spins opposed in all of the V–V pairs at 4.31 Å, half at 8.33 Å and all at 10.28 Å", "energy_meV_per_magnetic_atom": 9.2}]}, "ground_state": {"method": "r²SCAN+U+rVV10", "program": "dft", "energy_above_hull_meV_per_atom": 20}, "notes_on_the_results": {"notes": ["By their coarse meshes of k-points, the list's energies can be several meV off.", "The magnetic order is undecided, since the lowest states are too close to rank with confidence. One of them has opposed spins and no net moment, and the values are for another.", "No state is clearly lower than this one, of those found from 14 collinear starts. The list's distances and energies, per V, are from rougher runs with fewer k-points, on the structure relaxed from parallel spins. With the full k-points, and relaxed only where that promised a gain, the best other state lies 0.1 meV per V lower. That is so slight that parallel spins are shown by convention. The gap depends on the order: in r²SCAN+U+rVV10 and on the same k-points, another state, with opposed spins and no net moment, has a gap that is 0.16 eV wider. The list leaves out further states, from 0.0 up."]}}